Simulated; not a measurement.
{"formula": "BaSr4H10", "space_group": "R-3m", "property": "spin–orbit splittings at the band edges", "method": {"name": "r²SCAN with spin–orbit coupling", "program": "dft", "known_error": "In our tests on 11 semiconductors with no atom heavier than tellurium, r²SCAN's split-off energies were typically 5% under the measured ones (in Carrier and Wei, arXiv:cond-mat/0403409), while its gaps are usually too narrow, and its spin splittings have had only one test against measurement (Sakano et al., arXiv:1205.3005)."}, "notes": ["The bands, and so the gap, were made self-consistent with spin–orbit coupling, with no atom moved.", "The crystal has an inversion, which with time reversal keeps every level twofold, so no band's spins are split.", "Coordinates of k are in the reciprocal axes of the conventional cell.", "The remaining notes are on the crystal's structure and ground state.", "The gap in r²SCAN is typically 20 to 30% too narrow, by our tests."], "structure": {"cell": {"a": 4.212, "c": 51.565}, "sites": [["Ba", "3a", 0, 0, 0], ["Sr", "6c", 0, 0, 0.1992], ["Sr", "6c", 0, 0, 0.4025], ["H", "6c", 0, 0, 0.0531], ["H", "6c", 0, 0, 0.1501], ["H", "6c", 0, 0, 0.2482], ["H", "6c", 0, 0, 0.3533], ["H", "6c", 0, 0, 0.4516]], "relaxed_in": "r²SCAN", "starting_structure": "a calculated one from the Alexandria database"}, "values": {"r²SCAN_gap_without_the_coupling_eV": 1.21, "r²SCAN_gap_with_the_coupling_eV": 1.21, "valence_top_at": "Γ", "conduction_bottom_at": "zone-boundary point k = (0, 0.5, 1)", "valence_spin_splitting_meV": 0, "valence_spin_splitting_coefficient_α_eV_Å": 0, "conduction_spin_splitting_meV": 0, "conduction_spin_splitting_coefficient_α_eV_Å": 0}, "ground_state": {"method": "r²SCAN", "program": "dft", "energy_above_hull_meV_per_atom": 39, "magnetic_order": "none"}, "notes_on_the_results": {"notes": ["Without the coupling, neither edge is a threefold level that lies clear of the other bands, so no split-off energy is given."]}, "run_times": {"this_property": ["r²SCAN+SOC single point with band energies (15 atoms, 49 k-points, with a search for the band edges over many further k-points): 6 s on 16 vCPUs (Intel Xeon)."]}}